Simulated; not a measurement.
{"formula": "Na2MnV2Se6", "space_group": "C2/m", "property": "orbital make-up of the electronic states", "method": {"name": "r²SCAN, with Löwdin's projections of the states", "program": "our DFT code", "known_error": "In our tests on 61 crystals, our DFT code and VASP agreed within 0.05 eV on a centre and 1 point on a share nine times in ten, but another choice of orbitals often changes a share by 10 to 60% of itself, and typically moves a centre by 0.1 eV, or by 0.3 for an early metal's d and 0.7 for a metal's p."}, "notes": ["Our DFT code projects the states on free atoms' orbitals, made orthogonal by Löwdin's method, and our own script averages over energy, so counts and shares are approximate.", "A shell's centre is the mean energy of the middle 80% of its filled states, over all its element's atoms, and its marks are the means around their 10% and 90% points. Its count includes its share of the bonds, so a formally empty shell has one too.", "Energies are from the Fermi level, and states are counted down to −12 eV, or −17 for V 3d and Se 4p. A shell may have gaps between its marks, so its centre is a mean and needn't be a level. Weight in a distant band can pull a mark far out, and the centre too.", "Densities of states are of both spins, and are converged to about 5%, except beside narrow peaks and in dips. Those at the Fermi level are averaged over about 0.1 eV, so beside a steep edge they take in its tail.", "The rest of the states lies in shells that aren't named, such as most elements' outer s, or in no orbital, as between the atoms. Most metals' empty p shells aren't projected on, so their neighbours' counts and shares take in part of that weight.", "These states are calculated without spin–orbit coupling, which would split Se 4p.", "The remaining notes are on the crystal's structure and ground state.", "r²SCAN can give a metal moments that are too large, or that the real one lacks, and can choose the wrong order."], "caution": "The crystal's structure or ground state is in some doubt; see the notes after the results.", "values": {"filled_shells": {"Mn 3d": {"electrons_per_atom": 5.3, "centre_eV": -3.69, "lower_mark_eV": -4.8, "upper_mark_eV": -2.1}, "V 3d": {"electrons_per_atom": 3.7, "centre_eV": -1.8, "lower_mark_eV": -4.7, "upper_mark_eV": -0.4}, "Se 4p": {"electrons_per_atom": 4.7, "centre_eV": -3.01, "lower_mark_eV": -4.8, "upper_mark_eV": -1.2}}, "states_at_the_fermi_level_per_eV_per_atom": 0.13, "mean_states_per_eV_per_atom_in_ranges_from_the_fermi_level": {"−1.5 to 0 eV": 0.49, "−0.3 to 0 eV": 0.27, "0 to 0.3 eV": 0.3, "0 to 1.5 eV": 0.36}, "shares_at_the_fermi_level_percent": {"V 3d": 56, "Se 4p": 39, "Mn 3d": 2, "the rest": 3}, "states_at_the_fermi_level_per_eV_per_atom_of_its_element": {"Mn 3d": 0.027, "V 3d": 0.39, "Se 4p": 0.091}}, "structure": {"cell": {"a": 6.436, "b": 10.908, "c": 7.246, "beta": 105.65}, "sites": [["Na", "4g", 0, 0.1763, 0], ["Mn", "2c", 0, 0, 0.5], ["V", "4h", 0, 0.3487, 0.5], ["Se", "4i", 0.2662, 0, 0.2849], ["Se", "8j", 0.2202, 0.167, 0.6961]], "relaxed_in": "r²SCAN", "starting_structure": "a calculated one from the Alexandria database"}, "ground_state": {"method": "r²SCAN", "program": "our DFT code", "energy_above_hull_meV_per_atom": 0, "magnetic_order": "ferromagnetic", "kind_of_order_is_decided_in_this_method": false}, "notes_on_the_results": {"notes": ["Within 1.5 eV of the Fermi level the density of states, per eV and atom and averaged over about 0.1 eV, is highest (0.84) at −0.55 eV. Within 1.5 eV of the Fermi level it is lowest (0.023) at +1.00 eV.", "The remaining notes are on the crystal's structure and ground state.", "The magnetic order is undecided, since the lowest states are too close to rank with confidence.", "The ground state's bands, in r²SCAN, touch or overlap only slightly, and that functional can close a real gap."]}, "run_times": {"this_property": ["Our DFT code, r²SCAN single point with density of states (11 atoms, 245 k-points, 1,440-point k-mesh for the density of states, spin-polarised): 2.7 min on 16 vCPUs (Intel Xeon)."]}}